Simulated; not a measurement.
{"formula": "Y2RuCu", "space_group": "P4/mmm", "property": "Bader charges", "method": {"name": "r²SCAN, with Bader's analysis of the density", "program": "our DFT code", "known_error": "In our tests on over 100 crystals, our DFT code's and VASP's mean charges of an element differed by 0.01 e in the median, and by about 0.3 e at most, in perchlorates, where our DFT code's match a calculation with all the electrons."}, "notes": ["A Bader charge is not an oxidation state: in a salt it's usually smaller, and in an alloy it also counts how the atoms share the space.", "Our own script averages the atoms' charges, and gives any maximum of the density on a bond between two like atoms of a non-metal or metalloid to those atoms.", "Electrons between the atoms, as in an electride, count as an atom's unless the density has a maximum there."], "values": {"mean_charges_e": {"Y": 1.51, "Ru": -1.79, "Cu": -1.24}, "mean_basin_volumes_Å3": {"Y": 15.5, "Ru": 26.4, "Cu": 23.7}}, "structure": {"cell": {"a": 3.416, "c": 6.95}, "sites": [["Y", "2g", 0, 0, 0.2394], ["Ru", "1c", 0.5, 0.5, 0], ["Cu", "1d", 0.5, 0.5, 0.5]], "relaxed_in": "r²SCAN", "starting_structure": "a calculated one from the Open Quantum Materials Database"}, "ground_state": {"method": "r²SCAN", "program": "our DFT code", "energy_above_hull_meV_per_atom": 0, "magnetic_order": "none"}, "notes_on_the_results": {"notes": ["The remaining notes are on the crystal's structure and ground state.", "An estimate puts this formula's other structure higher. It rests on a stored DFT result in VASP's r²SCAN, shifted by a fit to the scale of our DFT code's r²SCAN. Only the shift depends on a structure that a learned potential relaxed."]}, "run_times": {"this_property": ["Our DFT code, r²SCAN single point with Bader charges (4 atoms, 2,560 k-points): 19 s on 4 vCPUs (AMD EPYC)."]}}